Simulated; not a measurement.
{"guest": "N", "face": "Cu(100)", "about": "N on the face and between the atoms under it. That bears on whether it gathers at the face of a growing film of Cu, or is buried in it.", "coverage": "3 N atoms in the cell, or 5.1 on each nm². One goes under the face while the others stay on their sites.", "method": "Plane-wave PAW DFT in VASP 6.6.1, with its usual datasets at 450 eV. rev-vdW-DF2 made the structures, from the proposals of the learned potential PET-MAD. RPBE, BEEF-vdW and r²SCAN+rVV10 are single points on those, with all lengths scaled to each one's own lattice. The face is an ideal one, in a small cell with no other defect, and energies are electronic unless they say otherwise. The slab is Cu63, 10.8 Å thick with its lowest 18 atoms held, in a cell of 0.59 nm² by 24.3 Å. Its k-mesh is 3×3 for structures and 7×7 for energies, which are extrapolated from a Gaussian smearing of 0.2 eV, and have a dipole correction. The slab's runs have no spin, and each state was tested for a magnet from one start in rev-vdW-DF2. Against rev-vdW-DF2's, lengths are +2.0% in RPBE, +1.6% in BEEF-vdW, -1.0% in r²SCAN+rVV10. A depth is measured from the surface that a ball of radius 4 Å traces as it rolls over the film's nuclei. An atom is on the face where that is negative, shallow down to 2.15 Å, and deep from there to 4.3 Å.", "search": "PET-MAD relaxed 64 layers on the lone atom's sites, and DFT 2 of them. The layer is the lowest whose atoms all stay apart and on the face. The atom that goes under is PET-MAD's most weakly bound, among those whose removal moves no other by over 0.9 Å, if there are any. PET-MAD relaxed 260 starts of that atom, on the face and under it, and found 20 minima that leave the other atoms on their sites. DFT relaxed the lowest few of each zone. A zone's state is the lowest that ended there. Any structure in which whole planes of the film had slid was set aside, even if lower, since these values are for the unfaulted film. PET-MAD then tried 36 bands between near minima, and 48 pushes of the atom. A top is the highest saddle that DFT converged on the lowest route that was found between two states, and was followed down on both sides. A route may begin at any site on the face whose depth is less than −0.8 Å, since moves along the face are taken to be easier. A lower state or route may exist, and a hop this near the face needn't have the bulk's barrier. Last, as a test, each buried state with a film atom over 0.6 Å off its clean site was shaken at random, by about 0.08 Å an atom, and relaxed again. One such shake can miss an unstable state.", "known_errors": ["Our check against measurements, mostly quoted ones, had only lone atoms in pure metals, with no halogen and only two on a lattice site. It added the interstitials' zero-point energies. For the deepest H's energy against the enthalpy of solution in the bulk, in 14 cases (H), rev-vdW-DF2 was off by a mean 0.11 eV (24% of their mean size), and by 21% in the changes between them, which met our mark. The first figure is 42% in RPBE, 52% in BEEF-vdW and 23% in r²SCAN+rVV10. For the face's state against the deepest, beside the enthalpy of segregation, in 15 cases (C, S, Si and H), rev-vdW-DF2 was off by a mean 0.29 eV (23% of their mean size), and by 56% in the changes between them, which missed our mark. The first figure is 25% in RPBE, 25% in BEEF-vdW and 30% in r²SCAN+rVV10. Those on a lattice site were off by 0.70 eV (50%) and 0.75 eV (79%), against measurements that we had marked beforehand as weak.", "For the barriers against measured ones, most of which are of diffusion in the bulk and were set beside the inner hop's, in 15 cases (C, H, N and O), rev-vdW-DF2 was off by a mean 0.24 eV (18% of their mean size), and by 34% in the changes between them, which missed our mark. The first figure is 17% in RPBE, 19% in BEEF-vdW and 19% in r²SCAN+rVV10.", "In random samples, the differences between a case's states and tops moved by a mean 0.01 eV (1% of their mean size) and at most 0.10 eV, in 174 cases, with two more k-points each way in rev-vdW-DF2. Lone atoms' formation energies then moved by a mean 0.01 eV (1% of their mean size) and at most 0.14 eV, in 171 cases. The Bader charges' grid wasn't tested.", "Our DFT code, a second code with its own datasets, differed on the energies between states and tops by a mean 0.02 eV (1% of their mean size) and at most 0.14 eV, in 122 cases, and in r²SCAN+rVV10 by a mean 0.02 eV (1% of their mean size) and at most 0.15 eV, in 122 cases. It didn't repeat the formation energies.", "On lattice sites, a larger slab moved those differences in rev-vdW-DF2 by a mean 0.11 eV (13% of their mean size) and at most 0.53 eV, in 18 cases, and the formation energies by a mean 0.09 eV (5% of their mean size) and at most 0.59 eV, in 20 cases.", "Between the atoms, a larger slab moved those differences in rev-vdW-DF2 by a mean 0.08 eV (4% of their mean size) and at most 0.37 eV, in 9 cases, and the formation energies by a mean 0.05 eV (4% of their mean size) and at most 0.20 eV, in 9 cases.", "With three times the starts, on the same potential, 1 of 119 states and 1 of 15 tops were new or over 0.05 eV lower."], "states": {"on the face": {"mean_formation_energy_eV": {"from": "NH3 less 3/2 H2, in the gas", "rev-vdW-DF2": 1.29, "RPBE": 1.7, "BEEF-vdW": 1.57, "r²SCAN+rVV10": 1.3, "range": "0.41 eV, 28% of their mean size", "signs": "agree"}, "in_rev-vdW-DF2": {"depth_Å": -0.6, "height_over_the_clean_face's_outermost_atoms_Å": 0.52, "nearest_neighbours_Å": {"Cu": [1.81, 1.81, 1.91, 1.91, 2.25]}, "nearest_other_guest_Å": 3.61, "bader_charge_e": -1.07, "largest_move_of_a_film_atom_Å": 0.35, "strain_energy_of_the_film_without_its_guests_on_the_structures_mesh_eV": 0.59, "wavenumbers_cm-1": "212 514 754", "it_and_its_neighbours_Å": "N 0.00 0.00 0.52; Cu -1.28 1.27 0.35; Cu 1.28 -1.27 0.35; Cu 1.30 1.32 0.05; Cu -1.30 -1.32 0.05; Cu 0.00 0.00 -1.73; N -2.56 2.54 0.52; N 2.55 -2.55 0.52"}}, "shallow": {"energy_over_that_on_the_face_eV": {"rev-vdW-DF2": 0.88, "RPBE": 1.0, "BEEF-vdW": 0.84, "r²SCAN+rVV10": 0.97, "range": "0.16 eV, 17% of their mean size", "signs": "agree"}, "in_rev-vdW-DF2": {"depth_Å": 0.4, "height_over_the_clean_face's_outermost_atoms_Å": -0.4, "nearest_neighbours_Å": {"Cu": [1.85, 1.87, 1.91, 2.0, 2.13, 2.15]}, "nearest_other_guest_Å": 3.55, "bader_charge_e": -1.12, "largest_move_of_a_film_atom_Å": 1.19, "strain_energy_of_the_film_without_its_guests_on_the_structures_mesh_eV": 1.6, "wavenumbers_cm-1": "362 445 608", "it_and_its_neighbours_Å": "N 0.00 0.00 -0.40; Cu 1.14 -1.17 0.48; Cu -1.73 -0.03 0.32; Cu 0.38 1.75 0.27; Cu -0.94 1.01 -1.85; Cu -0.78 -1.61 -1.56; Cu 1.66 0.65 -1.61; N -3.28 0.99 0.52; N 1.47 3.27 0.48"}}, "deep": {"energy_over_that_on_the_face_eV": {"rev-vdW-DF2": 1.11, "RPBE": 1.2, "BEEF-vdW": 1.06, "r²SCAN+rVV10": 1.19, "range": "0.14 eV, 12% of their mean size", "signs": "agree"}, "in_rev-vdW-DF2": {"depth_Å": 3.3, "height_over_the_clean_face's_outermost_atoms_Å": -3.41, "nearest_neighbours_Å": {"Cu": [1.9, 1.92, 1.93, 1.93, 1.93, 1.98]}, "nearest_other_guest_Å": 3.91, "bader_charge_e": -1.12, "largest_move_of_a_film_atom_Å": 0.46, "strain_energy_of_the_film_without_its_guests_on_the_structures_mesh_eV": 0.82, "wavenumbers_cm-1": "497 515 527", "it_and_its_neighbours_Å": "N 0.00 0.00 -3.41; Cu -0.01 0.01 -1.51; Cu 1.35 -1.36 -3.49; Cu -1.36 1.37 -3.47; Cu 1.36 1.37 -3.49; Cu -1.37 -1.36 -3.49; Cu -0.01 0.00 -5.39; N 2.57 -2.57 0.68; N -0.06 0.06 0.50"}}}, "barriers": {"rates": "By transition-state theory for one atom, at kT/h over the highest in free energy of the top and the two states, with no tunnelling or count of equivalent paths. Only that atom vibrates, harmonically and as in rev-vdW-DF2, with modes under 50 cm⁻¹ raised to that. At a top it has the two modes across its own motion.", "°C": [200, 300, 400], "from the face to the shallow state": {"route": "PET-MAD's route has 1 saddle. DFT tried the tops of 2 routes.", "inward": {"barrier_eV": {"rev-vdW-DF2": 1.37, "RPBE": 1.48, "BEEF-vdW": 1.31, "r²SCAN+rVV10": 1.48, "range": "0.17 eV, 12% of their mean size"}, "rev-vdW-DF2_zero_point_change_to_the_top_eV": -0.03, "rev-vdW-DF2_prefactor_at_300_°C_per_s": "5.9e+12", "log10_rate_constant_per_s": {"rev-vdW-DF2": [-1.6, 1.0, 2.7], "RPBE": [-2.7, 0.0, 1.9], "BEEF-vdW": [-1.0, 1.5, 3.2], "r²SCAN+rVV10": [-2.7, 0.0, 1.9], "range": [1.7, 1.5, 1.3]}}, "outward": {"barrier_eV": {"rev-vdW-DF2": 0.49, "RPBE": 0.48, "BEEF-vdW": 0.47, "r²SCAN+rVV10": 0.51, "range": "0.04 eV, 8% of their mean size"}, "rev-vdW-DF2_zero_point_change_to_the_top_eV": -0.02, "rev-vdW-DF2_prefactor_at_300_°C_per_s": "7.2e+12", "log10_rate_constant_per_s": {"rev-vdW-DF2": [7.9, 8.8, 9.4], "RPBE": [8.0, 8.9, 9.5], "BEEF-vdW": [8.1, 8.9, 9.5], "r²SCAN+rVV10": [7.6, 8.6, 9.2], "range": [0.5, 0.3, 0.3]}}, "top_in_rev-vdW-DF2": {"depth_Å": 0.42, "height_over_the_clean_face's_outermost_atoms_Å": -0.41, "nearest_neighbours_Å": {"Cu": [1.83, 1.84, 1.96, 2.1]}, "nearest_other_guest_Å": 3.65, "bader_charge_e": -1.05, "largest_move_of_a_film_atom_Å": 1.25, "strain_energy_of_the_film_without_its_guests_on_the_structures_mesh_eV": 1.54, "wavenumbers_cm-1": "420 633", "it_and_its_neighbours_Å": "N 0.00 0.00 -0.41; Cu 0.67 -1.46 0.47; Cu -0.13 1.62 0.44; Cu -1.15 -0.84 -1.76; Cu 1.41 -0.72 -1.79; N -3.78 1.70 0.38; N 1.58 -3.05 0.81"}, "minima_on_its_two_sides_in_rev-vdW-DF2": {"outer": {"is": "on the face", "depth_Å": -0.6, "eV_against_the_top_on_the_structures_mesh": -1.48}, "inner": {"is": "shallow", "depth_Å": 0.4, "eV_against_the_top_on_the_structures_mesh": -0.46}}}, "from the shallow state to the deep state": {"route": "PET-MAD's route has 4 saddles, of which DFT tried the highest 2. DFT tried the tops of 3 routes.", "inward": {"no_single_barrier_or_rate": "On PET-MAD the route passes a minimum 0.4 eV under this state, at a depth of -0.6 Å, from which it has to climb 1.7 eV. If it is that deep, it would hold the atom, and the top's height wouldn't give the time that this way takes.", "top_over_this_state_eV": {"rev-vdW-DF2": 1.2, "RPBE": 1.19, "BEEF-vdW": 1.18, "r²SCAN+rVV10": 1.28, "range": "0.10 eV, 8% of their mean size"}}, "outward": {"barrier_eV": {"rev-vdW-DF2": 0.98, "RPBE": 0.99, "BEEF-vdW": 0.96, "r²SCAN+rVV10": 1.06, "range": "0.10 eV, 10% of their mean size"}, "rev-vdW-DF2_zero_point_change_to_the_top_eV": -0.03, "rev-vdW-DF2_prefactor_at_300_°C_per_s": "8.5e+12", "log10_rate_constant_per_s": {"rev-vdW-DF2": [2.8, 4.6, 5.9], "RPBE": [2.6, 4.5, 5.7], "BEEF-vdW": [3.0, 4.8, 6.0], "r²SCAN+rVV10": [2.0, 3.9, 5.3], "range": [1.0, 0.9, 0.7]}}, "top_in_rev-vdW-DF2": {"depth_Å": 2.1, "height_over_the_clean_face's_outermost_atoms_Å": -1.98, "nearest_neighbours_Å": {"Cu": [1.88, 1.88, 1.9, 1.93, 2.3]}, "nearest_other_guest_Å": 3.24, "bader_charge_e": -1.04, "largest_move_of_a_film_atom_Å": 0.89, "strain_energy_of_the_film_without_its_guests_on_the_structures_mesh_eV": 1.8, "wavenumbers_cm-1": "500 541", "it_and_its_neighbours_Å": "N 0.00 0.00 -1.98; Cu 0.90 -1.59 -1.55; Cu -0.53 -0.36 -3.75; Cu 1.23 1.30 -1.36; Cu -1.65 0.97 -1.75; Cu -1.68 -1.56 -1.77; N 3.39 -1.70 0.46; N 1.15 1.29 0.76"}, "minima_on_its_two_sides_in_rev-vdW-DF2": {"outer": {"is": "shallow", "depth_Å": 0.34, "eV_against_the_top_on_the_structures_mesh": -0.98}, "inner": {"is": "deep", "depth_Å": 3.29, "eV_against_the_top_on_the_structures_mesh": -1.01}}}}, "doubts": ["Some of these results are doubtful; see the notes after them."], "notes_on_the_results": {"doubts": ["The state on the face isn't the lowest that was found. A structure with two guests bonded lies 0.91 eV lower, in rev-vdW-DF2 on the structures' mesh, and such structures weren't sought for themselves."]}, "run_times": ["rev-vdW-DF2 single points on a crystal at several volumes in VASP (1 atoms): 406 s on 16 vCPUs (AMD EPYC).", "RPBE single points on a crystal at several volumes in VASP (1 atoms): 24 s on 16 vCPUs (AMD EPYC).", "BEEF-vdW single points on a crystal at several volumes in VASP (1 atoms): 333 s on 16 vCPUs (AMD EPYC).", "r²SCAN+rVV10 single points on a crystal at several volumes in VASP (1 atoms): 81 s on 16 vCPUs (AMD EPYC).", "a search with the learned potential PET-MAD, 9 runs (63 to 66 atoms): 3 to 2,943 s each on 16 vCPUs (AMD EPYC, Intel Xeon).", "rev-vdW-DF2 relaxation of a slab in VASP, with the learned potential PET-MAD choosing the steps, 18 runs (63 to 66 atoms): 407 to 2,175 s each on 16 vCPUs (AMD EPYC, Intel Xeon).", "rev-vdW-DF2 single point on a slab in VASP, with Bader's charges by critic2, 7 runs (63 to 66 atoms): 1,367 to 2,349 s each on 16 vCPUs (AMD EPYC, Intel Xeon).", "RPBE, BEEF-vdW and r²SCAN+rVV10 single points on a slab in VASP, 6 runs (63 to 66 atoms): 5,183 to 12,884 s each on 16 vCPUs (AMD EPYC, Intel Xeon).", "rev-vdW-DF2 test for spin in VASP (63 atoms): 1,705 s on 16 vCPUs (AMD EPYC).", "rev-vdW-DF2 test for spin, force constants of a guest, and single point without it in VASP, 5 runs (66 atoms): 1,859 to 2,549 s each on 16 vCPUs (AMD EPYC, Intel Xeon).", "rev-vdW-DF2 search for a saddle in VASP, with the learned potential PET-MAD choosing the steps, 7 runs (66 atoms): 1,540 to 2,640 s each on 16 vCPUs (AMD EPYC, Intel Xeon).", "rev-vdW-DF2 relaxations from a saddle's two sides in VASP, with the learned potential PET-MAD choosing the steps, 3 runs (66 atoms): 3,193 to 8,109 s each on 16 vCPUs (AMD EPYC, Intel Xeon).", "rev-vdW-DF2 band between two minima in VASP, with the learned potential PET-MAD choosing the steps (66 atoms): 15,393 s on 32 vCPUs (AMD EPYC).", "rev-vdW-DF2 relaxation of a molecule, and its single points in four functionals, in VASP, 2 runs (2 to 4 atoms): 132 to 197 s each on 16 vCPUs (AMD EPYC, Intel Xeon)."]}